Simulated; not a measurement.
{"formula": "Pt2AuZn", "space_group": "R-3m", "property": "relaxed structure and formation energy", "method": {"name": "r²SCAN", "program": "our DFT code", "known_error": "On alloys and other crystals with few anions or none in our tests, it missed measured formation enthalpies by 0.05 eV per atom and volumes by 1.5% on average. Its competing phases and elements may have used any of our builds. Put on one zero, their energies agreed within 0.13 meV per atom in nine of ten, but about one magnetic run in fifty ended in another state."}, "notes": ["A learned potential took the relaxation's first steps, and DFT finished it. No distortion of lower symmetry was looked for, except any that an order of spins or orbitals brings, so the crystal may be unstable against one.", "The values with spin–orbit coupling rest on a further run, with no atom moved. All the others leave it out. In our tests on six compounds, our DFT code and VASP differed by 0.01 eV per atom on average in the coupling's effect on the formation energy.", "The hull is built from a list of measured and predicted phases of these elements, in the same method. Most of those were relaxed by a learned potential and then loosely by DFT, which in a few left the potential's cell as it was.", "In our tests the cohesive energies of 22 transition metals missed by 0.4 eV per atom on average, and a compound carries its elements' errors in proportion.", "The states at the Fermi level are averaged over about 0.1 eV.", "The formation energy is relative to fcc Pt, fcc Au and hcp Zn."], "values": {"formation_energy_eV_per_atom": -0.279, "energy_above_hull_meV_per_atom": 61, "cohesive_energy_eV_per_atom": 4.34, "band_gap_eV": 0.0, "states_at_fermi_level_per_eV_per_atom": 0.43, "unenhanced_sommerfeld_coefficient_mJ_per_K2_per_mol_of_atoms": 1.01, "density_g_per_cm3": 17.58, "volume_Å3_per_atom": 15.41, "magnetic_order": "none", "formation_energy_with_spin_orbit_eV_per_atom": -0.257, "band_gap_with_spin_orbit_eV": 0.0, "states_at_fermi_level_with_spin_orbit_per_eV_per_atom": 0.45, "dimensions_of_bonding": 3, "is_polar": false, "nearest_neighbours_Å": {"Pt–Zn": 2.6, "Au–Au": 2.82}, "neighbours": {"Pt": "3 Zn at 2.60 Å, 6 Pt at 2.82 Å and 3 Au at 2.94 Å [cuboctahedron]", "Au": "6 Au at 2.82 Å and 6 Pt at 2.94 Å [cuboctahedron]", "Zn": "6 Pt at 2.60 Å and 6 Zn at 2.82 Å [cuboctahedron]"}, "lowest_mixture_of_other_formulas": [{"formula": "Pt3Zn", "space_group": "Pm-3m", "share_of_atoms": 0.5, "formation_energy_eV_per_atom": -0.364, "structure_is_from": "the Materials Project"}, {"formula": "PtZn", "space_group": "P4/mmm", "share_of_atoms": 0.25, "formation_energy_eV_per_atom": -0.632, "structure_is_from": "the Materials Project"}, {"formula": "Au", "share_of_atoms": 0.25}], "energy_above_that_mixture_meV_per_atom": 61}, "structure": {"cell": {"a": 2.822, "c": 26.812}, "sites": [["Pt", "6c", 0, 0, 0.2422], ["Au", "3a", 0, 0, 0], ["Zn", "3b", 0, 0, 0.5]], "relaxed_in": "r²SCAN", "before_relaxation": {"source": "a calculated one from the Alexandria database", "space_group": "R-3m", "cell": {"a": 2.838, "c": 27.219}, "sites": [["Pt", "6c", 0, 0, 0.2426], ["Au", "3a", 0, 0, 0], ["Zn", "3b", 0, 0, 0.5]]}}, "notes_on_the_results": {"notes": ["Another structure of this formula, one built by analogy in space group Fm-3m, lies 74 meV per atom above the crystal.", "No lower state came from starting with parallel spins."]}, "run_times": {"relaxation_and_ground_state": ["The learned potential PET-MAD, first guess at the structure, which DFT may not use (4 atoms): 12 s on 4 vCPUs (AMD EPYC).", "Our DFT code, r²SCAN single point, 4 runs (4 atoms): from 5 s (128 k-points, spin-polarised) to 11 s (675 k-points, spin-polarised, light settings) on 4 vCPUs, summing to 31 s.", "Our DFT code, r²SCAN relaxation (4 atoms, 675 k-points, 6 steps): 14 s on 4 vCPUs (Intel Xeon).", "Our DFT code, r²SCAN relaxation (4 atoms, 3,456 k-points, 6 steps): 18 s on 16 vCPUs (Intel Xeon).", "Our DFT code, r²SCAN single point with band energies (4 atoms, 784 k-points, bands at 338 k-points): 17 s on 4 vCPUs (AMD EPYC).", "Our DFT code, r²SCAN single point with density of states (4 atoms, 2,646 k-points): 25 s on 4 vCPUs (AMD EPYC).", "Our DFT code, r²SCAN+SOC single point with density of states (4 atoms, 2,646 k-points): 14 s on 16 vCPUs (AMD EPYC).", "Together these used 15 vCPU-minutes."]}}